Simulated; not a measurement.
{"formula": "La2Ta3O8S2", "space_group": "Pnnm", "property": "point defect", "of": {"defect": "La vacancy", "site": ["La", "4g", 0.2055, 0.3353, 0]}, "method": {"name": "HSE06 supercell at one k-point, with the atoms held where r²SCAN left them after a search in PBEsol, and corrected for its size", "program": "VASP 6.6.1, with our DFT code for the band gap and the permittivities, and pydefect 0.10.1 for the correction"}, "notes": ["The remaining notes are on the crystal's structure and ground state.", "The gap in r²SCAN is typically 20 to 30% too narrow, by our tests."], "caution": "Some of these results are doubtful; see the notes after them.", "structure": {"cell": {"a": 9.893, "b": 11.83, "c": 7.657}, "sites": [["La", "4g", 0.2055, 0.3353, 0], ["La", "4g", 0.2713, 0.8449, 0], ["Ta", "4e", 0, 0, 0.287], ["Ta", "8h", 0.1365, 0.5809, 0.2502], ["O", "4g", 0.1332, 0.554, 0], ["O", "4g", 0.3493, 0.0498, 0], ["O", "8h", 0.0558, 0.3976, 0.2559], ["O", "8h", 0.1969, 0.9756, 0.2656], ["O", "8h", 0.2129, 0.7226, 0.25], ["S", "4g", 0.0195, 0.1327, 0], ["S", "4g", 0.4822, 0.6536, 0]], "relaxed_in": "r²SCAN", "starting_structure": "a calculated one from the Materials Project"}, "values": {"host_band_gap_eV": 1.8, "stable_charges": null, "transition_levels": [{"charges": "+1/-1", "above_valence_band_eV": null, "below_conduction_band_eV": null}]}, "ground_state": {"method": "r²SCAN", "program": "our DFT code", "energy_above_hull_meV_per_atom": 0, "magnetic_order": "none"}, "notes_on_the_results": {"notes": ["Charges from +3 to −1 were calculated, in a supercell of 120 atoms whose images lie 12.5 Å apart. There, at one mean-value k-point, away from Γ, VASP relaxed 15 defect structures with PBEsol, and then, with r²SCAN, the best at each charge that the defect held. A relaxation stops, often at its first step in the second functional, once it is predicted to gain under 4 meV more in the first or 8 meV in the second, and that gain is counted. One that runs out of steps may have up to 50 meV left. The size correction (after Kumagai and Oba) uses a static permittivity of 17 to 29 by axis. Of two sites it is on the one that is lowest at a charge of +1, by 0.00 eV in PBEsol. Its other charges were started only there, and on another site its levels may differ.", "VASP then ran HSE06 on two of the defect's structures and on the perfect cell, with the atoms held. Those are the states that were stable in r²SCAN or might become so, and the hybrid hasn't tested any other charge. The valence-band top is the perfect cell's highest level, moved by r²SCAN's step from its k-point to the true top, and the gap of 1.8 eV is HSE06's by our DFT code. These values leave out spin–orbit coupling, which narrows the ground state's gap by 0.02 eV.", "The study in r²SCAN has these doubts. At a charge of +1, but for the move of the valence-band top to HSE06's, holes are bound hardly more deeply than in the perfect crystal, if at all, and may lie on the host. So that charge isn't counted. A separate search, for the crystal's doping limits, found this defect lower, with a formation energy at the valence-band top of 2.70 eV at a charge of −3, though perhaps on another site. So a stable charge or a level may be missing or wrong here. Whether a charge more positive than 0 is stable isn't known, since that turns on an energy that this method can't give. The hybrid ran only on its structures, so a level beside a charge of +1 isn't settled here either.", "As the Fermi level rises through the gap, the defect's charge seems to go from +1 to −1. (+1/−1) isn't settled: at a charge of 0, not every starting structure settled in the search for a distortion that traps its hole. Whatever that state's energy, the charges +1 and −1 cross 0.63 eV above the valence-band top and 1.17 eV below the conduction-band bottom, so the acceptor level is at least that deep. The charge of +1 may not be stable at all, since the state at a charge of 0 may lie lower.", "Counting from the valence-band top, the study from r²SCAN's energies, in the same gap, has (+1/−1) unsettled at 0.72 eV. Not all of that study's levels are settled.", "At a charge of +1, its 7 nearest O (at first 2.47 to 2.68 Å away) move about 0.15 Å outwards. At a charge of −1, its 7 nearest O (at first 2.47 to 2.68 Å away) move about 0.15 Å outwards.", "Not every starting structure settled in the search for a distortion that traps a hole at a charge of −1, so a lower state at a charge of 0 may have been missed."], "on_the_method": {"known_error": "This sort of defect wasn't checked systematically, but donors' levels deeper than 0.1 eV were 0.3 eV from measured ones on average, and anion vacancies' 0.5 eV."}}, "run_times": {"this_property": ["Our DFT code, r²SCAN single point (60 atoms, 12 k-points): 35 s on 4 vCPUs (AMD EPYC).", "Our DFT code, HSE06 single point with band energies (60 atoms, 12 k-points, bands at 2 k-points): 12 min on 32 vCPUs (AMD EPYC).", "Our DFT code, r²SCAN single point with band energies (60 atoms, 24 k-points, bands at 4 k-points): 19 s on 16 vCPUs (AMD EPYC).", "Our DFT code, r²SCAN DFPT Γ-point phonons, permittivity and Born charges with their ground state (60 atoms, 24 k-points, further k-points of its own for the field's response): 13 min on 16 vCPUs (Intel Xeon).", "pydefect, finite-size charge corrections, 30 runs: 2 to 4 s each on 4 vCPUs, summing to 80 s.", "Its runs, timed or not, include those on the perfect crystal, and the semilocal search for the defect's structures."]}}